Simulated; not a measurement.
{"formula": "C5H12N2O3", "space_group": "P2/c", "property": "band gap", "method": {"name": "HSE06, without phonons or spin–orbit coupling, but for the values that name the coupling", "program": "dft", "known_error": "In our tests on crystals of molecules or rare-gas atoms, HSE06's gap was 2 to 4.6 eV narrower than our G₀W₀'s and 3.8 narrower than one measured band gap, though 0.3 above one edge of absorption."}, "notes": ["HSE06's band edges were sought on its k-mesh, at points where the ground state's bands lie at or near their edges, and where its own levels pointed to a narrower gap. So a place that symmetry doesn't fix is usually taken from those bands, and is only rough.", "Coordinates of k are in the reciprocal axes of the conventional cell."], "structure": {"cell": {"a": 6.727, "b": 4.474, "c": 11.807, "beta": 96.16}, "sites": [["C", "2e", 0, 0.1329, 0.25], ["C", "4g", 0.2916, 0.4948, 0.9762], ["C", "4g", 0.4315, 0.44, 0.8865], ["H", "4g", 0.1281, 0.2501, 0.6947], ["H", "4g", 0.1552, 0.3634, 0.9585], ["H", "4g", 0.2308, 0.0956, 0.1547], ["H", "4g", 0.2516, 0.2669, 0.4782], ["H", "4g", 0.3659, 0.4758, 0.3044], ["H", "4g", 0.461, 0.1992, 0.8797], ["O", "2e", 0, 0.4123, 0.25], ["O", "4g", 0.3834, 0.4058, 0.0858], ["N", "4g", 0.1273, 0.0233, 0.6916]], "relaxed_in": "r²SCAN+rVV10", "starting_structure": "a measured one from the Crystallography Open Database"}, "values": {"band_gap_eV": 6.96, "gap_type": "indirect", "valence_top_at": "zone-boundary point k = (0.5, 0.5, 0)", "conduction_bottom_at": "Γ", "least_direct_gap_eV": 7.26, "least_direct_gap_at": "near k = (0, 0.33, 0)", "band_gap_with_spin_orbit_eV": 6.96}, "ground_state": {"method": "r²SCAN+rVV10", "program": "dft", "energy_above_hull_meV_per_atom": 152, "band_gap_eV": 5.74, "magnetic_order": "none"}, "notes_on_the_results": {"notes": ["Spin–orbit coupling doesn't change the gap in r²SCAN on this structure, and so is taken not to change HSE06's.", "The remaining notes are on the crystal's structure and ground state.", "Its volume ends 6% smaller than in the measured structure from which it began. The calculation leaves out thermal and zero-point expansion."]}, "run_times": {"this_property": ["HSE06 single point with band energies (44 atoms, 18 k-points, bands at 6 k-points): 18 s on 16 vCPUs (AMD EPYC).", "r²SCAN single point (44 atoms, 30 k-points): 19 s on 4 vCPUs (Intel Xeon).", "r²SCAN single point (44 atoms, 126 k-points): 8 s on 16 vCPUs (AMD EPYC).", "r²SCAN single point with band energies, 3 runs (44 atoms, 30 k-points): from 5 s (bands at 15 k-points) to 15 s (bands at 85 k-points) on 16 vCPUs (AMD EPYC), summing to 27 s.", "r²SCAN+SOC single point with band energies (44 atoms, 30 k-points, with a search for the band edges over many further k-points): 15 s on 16 vCPUs (AMD EPYC).", "Together these used 19 vCPU-minutes.", "Of these, the runs added for a study of the band edges with spin–orbit coupling (methods run: r²SCAN, r²SCAN+SOC) used 15 vCPU-minutes.", "A calculation may also rest on runs that weren't added for it."]}}